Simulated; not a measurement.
{"formula": "C10H16ClCuN4S2", "space_group": "C2/c", "property": "effective masses", "method": {"name": "r²SCAN+rVV10 without spin–orbit coupling or phonons, as the bare bands' conductivity masses, averaged over each edge's carriers at 300 K", "program": "The DFT code and BoltzTraP2 26.3.1"}, "notes": ["A carrier's mass is the harmonic mean over directions.", "The distance to the next band is the least at one k-point, among the states within 0.1 eV of the edge.", "A density-of-states mass gives the effective density of states at 300 K, and can lie under the conductivity mass where a band isn't parabolic.", "Values are capped at 50 mₑ. A heavier mass is only rough, and the interpolation's noise can make it far too light.", "Coordinates of k are in the reciprocal axes of the conventional cell.", "The remaining notes are on the crystal's structure and ground state.", "r²SCAN binds monovalent Cu in halides too weakly against divalent Cu and the metal, by 0.3 to 0.5 eV for each Cu atom in our tests against measurement. So it makes the real CuCl, CuBr and CuI unstable, and halides with less Cu too stable.", "r²SCAN+rVV10 puts Cu's and Ag's filled d levels too high, so such a compound's gap is typically 0.6 to 1.1 eV too narrow, and can close."], "caution": "Some of these results are doubtful; see the notes after them.", "values": {"electron_mass_mₑ": 2.5, "electron_masses_by_direction_mₑ": {"at 3° from [10−1]": 1.0, "along b": 7.2, "at 25° from the normal to the bc plane": 10}, "electron_density_of_states_mass_mₑ": 4.4, "effective_density_of_conduction_states_at_300_K_per_cm3": 2.3e+20, "conduction_bottom_at": "near k = (0.36, 0, 0.27)", "distance_to_the_next_conduction_band_eV": 0.03, "hole_mass_mₑ": 31, "hole_masses_by_direction_mₑ": {"at 6° from c": 17, "along b": 32, "at 6° from the normal to the bc plane": "over 50"}, "hole_density_of_states_mass_mₑ": 17, "effective_density_of_valence_states_at_300_K_per_cm3": 1.8e+21, "valence_top_at": "zone-boundary point k = (0.5, 0.5, 0)", "distance_to_the_next_valence_band_eV": 0.0}, "structure": {"cell": {"a": 10.024, "b": 9.302, "c": 15.852, "beta": 104.31}, "sites": [["N", "8f", 0.0582, 0.1854, 0.4944], ["N", "8f", 0.2187, 0.1279, 0.6083], ["H", "8f", 0.0374, 0.3689, 0.0709], ["H", "8f", 0.0824, 0.2004, 0.1248], ["H", "8f", 0.1175, 0.0462, 0.4018], ["H", "8f", 0.1107, 0.4493, 0.3025], ["H", "8f", 0.1479, 0.248, 0.0339], ["H", "8f", 0.1506, 0.2647, 0.2876], ["H", "8f", 0.1759, 0.4723, 0.9511], ["H", "8f", 0.2484, 0.0941, 0.7421], ["Cu", "4e", 0, 0.7768, 0.25], ["C", "8f", 0.0595, 0.2556, 0.0622], ["C", "8f", 0.1072, 0.2134, 0.5805], ["C", "8f", 0.1396, 0.0834, 0.4684], ["C", "8f", 0.1929, 0.3722, 0.3041], ["C", "8f", 0.2398, 0.0475, 0.5397], ["S", "8f", 0.0459, 0.3384, 0.6401], ["Cl", "4e", 0, 0.0183, 0.25]], "relaxed_in": "r²SCAN+rVV10", "starting_structure": "a measured one from the Crystallography Open Database"}, "ground_state": {"method": "r²SCAN+rVV10", "program": "dft", "energy_above_hull_meV_per_atom": 186, "magnetic_order": "none"}, "notes_on_the_results": {"notes": ["Holes, whose edge lies at the zone-boundary point k = (0.5, 0.5, 0): 17.2 mₑ at 6° from c, 32.1 along b and 140 at 6° from the normal to the bc plane, with a harmonic mean of 31.1. Their density-of-states mass, with all bands and valleys, is 17.4 mₑ. At the edge's own wavevector, the next band lies 0.06 eV lower. Among the states within 0.1 eV of the edge, that vertical distance falls to zero."], "on_the_method": {"known_error": "We have no test on crystals of molecules or on bands as narrow as its holes', whose masses depend strongly on the functional, and whose real carriers often hop as small polarons."}}, "run_times": {"this_property": ["r²SCAN+rVV10 single point with band energies, 7 runs (68 atoms, 16 k-points): from 6 s (bands at 2 k-points) to 56 s (bands at 320 k-points) on 16 vCPUs, summing to 4.5 min.", "BoltzTraP2, band interpolation and Boltzmann transport (68 atoms, 12 bands, 574 irreducible k-points): 16 s on 4 vCPUs (AMD EPYC).", "Together these used 73 vCPU-minutes."]}}